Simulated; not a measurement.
{"formula": "LiPrO2", "space_group": "P2_1/c", "property": "point defect", "of": {"defect": "Cl on O's site", "site": ["O", "4e", 0.0733, 0.6305, 0.7961]}, "method": {"name": "HSE06 supercell at one k-point, with the atoms held where r²SCAN left them after a search in PBEsol, and corrected for its size", "program": "VASP 6.6.1, with our DFT code for the band gap and the permittivities, and pydefect 0.10.1 for the correction"}, "notes": ["Charges from +1 to −1 were calculated, in a supercell of 64 atoms whose images lie 9.5 Å apart. There, at one mean-value k-point, away from Γ, VASP relaxed twelve defect structures with PBEsol, and then, with r²SCAN, the best at each charge that the defect held. A relaxation stops, often at its first step in the second functional, once it is predicted to gain under 4 meV more in the first or 8 meV in the second, and that gain is counted. One that runs out of steps may have up to 50 meV left. The size correction (after Kumagai and Oba) uses a static permittivity of 15.1 to 19.5 by axis. Of two sites it is on the one that is lowest at a charge of +1, by 0.38 eV in PBEsol. Its other charges were started only there, and on another site its levels may differ.", "Only the nearest neighbours are listed, so longer bonds may be left out.", "The remaining notes are on the crystal's structure and ground state.", "Pr is calculated as trivalent, with its 4f electrons held in the core, so their moment and levels are left out. Its PAW file is pslibrary's, regenerated with an added f projector that was set by agreement with VASP.", "Pr's filled 4f level can really lie above the anions' bands, and narrow the gap greatly.", "The gap in r²SCAN is usually too narrow, unless a real 4f level lies inside it."], "caution": "Some of these results are doubtful; see the notes after them.", "structure": {"cell": {"a": 5.813, "b": 6.146, "c": 5.827, "beta": 102.26}, "sites": [["Li", "4e", 0.1638, 0.1418, 0.1888], ["Pr", "4e", 0.2989, 0.57, 0.1984], ["O", "4e", 0.0733, 0.6305, 0.7961], ["O", "4e", 0.4084, 0.2386, 0.9838]], "relaxed_in": "r²SCAN", "starting_structure": "a calculated one from the Materials Project"}, "values": {"host_band_gap_eV": 4.96, "stable_charges": [1, 0], "further_charges_may_be_stable": true, "transition_levels": [{"charges": "+1/0", "above_valence_band_eV": 4.62, "below_conduction_band_eV": 0.34}]}, "ground_state": {"method": "r²SCAN", "program": "our DFT code", "energy_above_hull_meV_per_atom": 0, "magnetic_order_without_4f_moments": "none"}, "notes_on_the_results": {"notes": ["VASP then ran HSE06 on two of the defect's structures and on the perfect cell, with the atoms held. Those are the states that were stable in r²SCAN or might become so, and the hybrid hasn't tested any other charge. The valence-band top is the perfect cell's highest level, moved by r²SCAN's step from its k-point to the true top, and the gap of 5.0 eV is HSE06's by our DFT code. The 4f electrons of Pr are held in the core, so any band edge, level or trapping that they would bring is left out.", "As the Fermi level rises through the gap, the defect's charge goes from +1 to 0. (+1/0) lies 4.62 eV above the valence-band top and 0.34 eV below the conduction-band bottom. No negative state was found to be stable in the gap (but no starting structure put a second electron into the first one's distortion).", "Counting from the valence-band top, the study from r²SCAN's energies, in the same gap, has (+1/0) at 4.38 eV. That study's energy at a charge of 0 isn't plain r²SCAN's, whose self-interaction tends to spread a carrier. The trapped electron's energy is taken from its orbital, as calculated in the same structure without that carrier. Not all of that study's levels are settled.", "At a charge of +1, it has 3 Li at 2.19 to 2.72 Å and 3 Pr at 2.71 to 2.86 Å, where O had 3 Li at 1.90 to 2.87 Å and 3 Pr at 2.40 to 2.50 Å, and lies 0.4 Å off the site, and one Li atom has moved 1.0 Å away from the defect's site. At a charge of 0, with one unpaired electron and 65% of the atoms' spin on three Pr, it has 3 Li at 2.20 to 2.72 Å and 3 Pr at 2.71 to 2.86 Å, where O had 3 Li at 1.90 to 2.87 Å and 3 Pr at 2.40 to 2.50 Å, and lies 0.4 Å off the site, and one Li atom has moved 1.0 Å away from the defect's site.", "With self-interaction taken out, the study in r²SCAN traps an electron 0.58 eV from the conduction-band bottom, at a charge of 0. Methods can differ by half an eV or more on such a carrier, even on one structure.", "At a charge of −1 the extra electrons spread widely from each of the search's usual starting structures that settled in PBEsol, whose conduction band lies too low. So four distorted starting structures were relaxed again at a k-point where that band lies 0.19 eV higher. None gave a settled structure with those electrons localised in the gap. A DX centre isn't ruled out.", "HSE06 often makes so wide a gap too narrow, by a few tenths of an eV or, in the widest, by over 2 eV, so levels may lie further from one edge or both than is given, and one just inside the true gap may be missed.", "The remaining notes are on the crystal's structure and ground state.", "Learned potentials relaxed some other structures of this formula and put them higher, and DFT didn't calculate them, so one may still be lower."], "on_the_method": {"known_error": "Twenty donors' levels were 0.13 eV from measured ones on average, but the eight deeper than 0.1 eV were 0.3 off and the worst 1.2."}}, "run_times": {"this_property": ["Our DFT code, r²SCAN single point (16 atoms, 48 k-points): 10 s on 4 vCPUs (AMD EPYC).", "Our DFT code, HSE06 single point with band energies (16 atoms, 30 k-points, bands at 3 k-points): 73 s on 16 vCPUs (AMD EPYC).", "Our DFT code, r²SCAN single point with band energies (16 atoms, 90 k-points, bands at 4 k-points): 12 s on 4 vCPUs (AMD EPYC).", "Our DFT code, r²SCAN DFPT Γ-point phonons, permittivity and Born charges with their ground state (16 atoms, 48 k-points, 4×4×4 k-mesh for the field's response in a reduced basis, 128-point k-mesh for the sum of the electric susceptibility): 4.5 min on 16 vCPUs (AMD EPYC).", "pydefect, finite-size charge corrections, 19 runs: 1 to 4 s each on 4 vCPUs (AMD EPYC), summing to 46 s.", "Its runs, timed or not, include those on the perfect crystal, and the semilocal search for the defect's structures."]}}